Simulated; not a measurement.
{"formula": "Sr3NiOs2O9", "space_group": "P-3m1", "property": "band gap", "method": {"name": "HSE06, without phonons or spin–orbit coupling", "program": "dft", "known_error": "In our tests on 44 magnetic insulators of 3d metals, HSE06 missed the measured gap, mostly an edge of absorption, by 0.7 eV on average, and was usually too wide."}, "notes": ["Whether the gap is direct is judged in the zone of the magnetic cell, which is twice as large as the crystal's primitive cell and folds its bands.", "Spin–orbit coupling, which is left out, may change this gap.", "An atomic sphere holds only a third to three quarters of a 4d or 5d ion's spin.", "The remaining notes are on the crystal's structure and ground state.", "The magnetic orders were compared without spin–orbit coupling, which is strong on Os, and can change which is lowest.", "r²SCAN+U can choose the wrong magnetic order, or give one to a crystal that really has none."], "caution": "Some of these results are doubtful; see the notes after them.", "structure": {"cell": {"a": 5.576, "c": 6.844}, "sites": [["Sr", "1a", 0, 0, 0], ["Sr", "2d", "1/3", "2/3", 0.348], ["Ni", "1b", 0, 0, 0.5], ["Os", "2d", "1/3", "2/3", 0.8331], ["O", "3e", 0.5, 0, 0], ["O", "6i", 0.1708, 0.8292, 0.6729]], "relaxed_in": "r²SCAN+U (U = 2.4 eV on Ni)", "starting_structure": "a calculated one from the Alexandria database"}, "values": {"band_gap_eV": 2.4, "gap_type": "direct", "least_direct_gap_eV": 2.4, "band_gap_with_spin_orbit_eV": null, "sizes_of_the_largest_moments_within_atomic_spheres_μB": {"Ni": 1.75, "Os": 1.31, "O": 0.17}}, "ground_state": {"method": "r²SCAN+U", "program": "dft", "energy_above_hull_meV_per_atom": 0, "band_gap_eV": 1.15, "band_gap_with_spin_orbit_eV": 0.94, "magnetic_order": "antiferromagnetic"}, "notes_on_the_results": {"notes": ["HSE06 can hold up moments and open a false gap in a compound of a 4d or 5d metal that is really a metal, as many ruthenates and molybdates are.", "HSE06 with spin–orbit coupling isn't set up here for magnets. The change that the coupling makes in r²SCAN+U would leave a gap of 2.19 eV, but what it does to this partly filled shell there needn't hold in HSE06.", "The remaining notes are on the crystal's structure and ground state.", "The ground state's band edges weren't searched for again with spin–orbit coupling, so its gap with that may be too wide."]}, "run_times": {"this_property": ["HSE06 single point with band energies (30 atoms, 36 k-points, bands at 3 k-points, spin-polarised): 71 s on 16 vCPUs (AMD EPYC)."]}}